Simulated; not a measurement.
{"formula": "CrP3O9", "space_group": "Cc", "property": "relaxed structure and formation energy", "method": {"name": "r²SCAN+U (U = 1 eV on Cr)", "program": "dft", "known_error": "On oxides and halides with a U in our tests, it missed measured formation enthalpies by 0.03 eV per atom and volumes by 1% on average. Its competing phases and elements may have used any of our builds. Put on one zero, their energies agreed within 0.13 meV per atom in nine of ten, but about one magnetic run in fifty ended in another state."}, "notes": ["A learned potential took the relaxation's first steps, and DFT finished it. No distortion of lower symmetry was looked for, except any that an order of spins or orbitals brings, so the crystal may be unstable against one.", "The hull is built from a list of measured and predicted phases of these elements, in the same method. Most of those were relaxed by a learned potential and then loosely by DFT, which in a few left the potential's cell as it was.", "The energies of the metals with a U, and of O₂, F₂ and Cl₂, each have a shift that is fitted to measured formation enthalpies.", "A label such as Cr1 counts that element's sites, in the structure's order.", "The formation energy is relative to Cr's fitted energy, black P (measured enthalpies usually start from red P or else from white P, which lies higher) and O₂'s fitted energy.", "In our tests on oxides, the gap in r²SCAN with a U missed measured ones by 0.5 eV on average, and was about as often too wide as too narrow.", "r²SCAN+U can choose the wrong magnetic order, or give one to a crystal that really has none."], "caution": "Some of these results are doubtful; see the notes after them.", "values": {"formation_energy_eV_per_atom": -2.43, "energy_above_hull_meV_per_atom": 0, "band_gap_eV": 3.58, "gap_is_direct": true, "least_direct_gap_eV": 3.58, "density_g_per_cm3": 3.09, "volume_Å3_per_atom": 11.94, "magnetic_order": "ferromagnetic", "kind_of_order_is_decided_in_this_method": false, "net_moment_μB_per_formula_unit": 3.0, "dimensions_of_bonding": 3, "is_polar": true, "nearest_neighbours_Å": {"P–O": 1.48, "Cr–O": 1.94}, "neighbours": {"Cr1, Cr2 and Cr3": "6 O at 1.94 to 1.99 Å [CrO₆ octahedron, angles 85 to 95°]", "P1, P2, P3, P4, P5, P6, P7, P8 and P9": "4 O at 1.48 to 1.60 Å", "O1, O2, O3, O4, O5, O6, O7, O8, O10, O19, O20, O21, O22, O23, O24, O25, O26 and O27": "1 P at 1.48 to 1.49 Å and 1 Cr at 1.94 to 1.99 Å (P–O–Cr 132 to 154°)", "O9, O11, O12, O13, O14, O15, O16, O17 and O18": "2 P at 1.57 to 1.60 Å (138 to 148° apart)"}, "lowest_mixture_of_other_formulas": [{"formula": "Cr2P4O13", "space_group": "P2_1/c", "share_of_atoms": 0.731, "formation_energy_eV_per_atom": -2.445, "structure_is_from": "the Materials Project"}, {"formula": "P2O5", "space_group": "Pnma", "share_of_atoms": 0.269, "formation_energy_eV_per_atom": -2.224, "structure_is_from": "the Materials Project"}], "energy_above_that_mixture_meV_per_atom": -45}, "measured": ["Measured at an unlisted temperature: a = 13.061 Å, b = 18.977 Å, c = 9.347 Å and β = 127.00° (Gruss and Glaum, Acta Crystallographica C, 1996; COD 2005630). The relaxed volume is 0.7% larger. In the measured cell, the relaxed fractional coordinates put every atom within 0.04 Å of its measured place.", "Measured: volume 11.86 Å³/atom (293 K, diffraction)."], "structure": {"cell": {"a": 13.08, "b": 19.025, "c": 9.369, "beta": 126.97}, "sites": [["Cr", "4a", 0, 0.0794, 0], ["Cr", "4a", 0.0024, 0.4113, 0.0038], ["Cr", "4a", 0.4802, 0.2557, 0.9676], ["P", "4a", 0.1258, 0.1956, 0.3032], ["P", "4a", 0.128, 0.1362, 0.8104], ["P", "4a", 0.1434, 0.4735, 0.8365], ["P", "4a", 0.2245, 0.3537, 0.7101], ["P", "4a", 0.2514, 0.3149, 0.2553], ["P", "4a", 0.266, 0.9814, 0.2751], ["P", "4a", 0.3494, 0.1377, 0.6566], ["P", "4a", 0.3534, 0.1979, 0.1559], ["P", "4a", 0.3663, 0.4684, 0.6804], ["O", "4a", 0.0125, 0.2113, 0.299], ["O", "4a", 0.0252, 0.1098, 0.8206], ["O", "4a", 0.0451, 0.4658, 0.8678], ["O", "4a", 0.088, 0.1694, 0.6402], ["O", "4a", 0.0974, 0.1635, 0.1375], ["O", "4a", 0.1281, 0.3068, 0.5621], ["O", "4a", 0.1268, 0.4677, 0.2195], ["O", "4a", 0.1338, 0.3385, 0.0795], ["O", "4a", 0.1512, 0.4013, 0.7602], ["O", "4a", 0.1546, 0.0188, 0.1193], ["O", "4a", 0.2151, 0.2625, 0.3522], ["O", "4a", 0.2166, 0.1445, 0.4654], ["O", "4a", 0.2171, 0.1898, 0.9687], ["O", "4a", 0.2257, 0.0747, 0.8582], ["O", "4a", 0.2678, 0.4057, 0.6216], ["O", "4a", 0.2816, 0.4767, 0.0234], ["O", "4a", 0.3332, 0.0616, 0.7076], ["O", "4a", 0.3356, 0.2704, 0.2199], ["O", "4a", 0.3375, 0.3224, 0.8779], ["O", "4a", 0.3386, 0.3685, 0.3894], ["O", "4a", 0.3572, 0.1892, 0.7827], ["O", "4a", 0.3676, 0.0222, 0.435], ["O", "4a", 0.3749, 0.1412, 0.2804], ["O", "4a", 0.3999, 0.4976, 0.8514], ["O", "4a", 0.455, 0.2096, 0.1322], ["O", "4a", 0.4567, 0.1388, 0.6421], ["O", "4a", 0.4769, 0.4473, 0.6819]], "relaxed_in": "r²SCAN+U (U = 1 eV on Cr)", "before_relaxation": {"source": "a measured one from the Crystallography Open Database", "space_group": "Cc", "cell": {"a": 13.061, "b": 18.977, "c": 9.347, "beta": 127}, "sites": [["Cr", "4a", 0, 0.0797, 0], ["Cr", "4a", 0.0025, 0.4116, 0.0037], ["Cr", "4a", 0.48, 0.2552, 0.9676], ["P", "4a", 0.1254, 0.1962, 0.303], ["P", "4a", 0.1278, 0.1361, 0.8099], ["P", "4a", 0.144, 0.4735, 0.8372], ["P", "4a", 0.2249, 0.3538, 0.7106], ["P", "4a", 0.2513, 0.315, 0.2549], ["P", "4a", 0.2656, 0.9815, 0.2742], ["P", "4a", 0.3488, 0.1373, 0.6555], ["P", "4a", 0.3534, 0.1977, 0.1559], ["P", "4a", 0.3668, 0.4682, 0.6809], ["O", "4a", 0.0125, 0.2119, 0.3002], ["O", "4a", 0.0254, 0.1093, 0.822], ["O", "4a", 0.0458, 0.4657, 0.8692], ["O", "4a", 0.0879, 0.1697, 0.6406], ["O", "4a", 0.0968, 0.1641, 0.137], ["O", "4a", 0.1271, 0.3071, 0.5621], ["O", "4a", 0.1268, 0.4679, 0.2202], ["O", "4a", 0.1337, 0.3388, 0.0786], ["O", "4a", 0.1526, 0.4014, 0.7622], ["O", "4a", 0.1549, 0.0202, 0.122], ["O", "4a", 0.2134, 0.2633, 0.3519], ["O", "4a", 0.217, 0.1454, 0.4648], ["O", "4a", 0.2175, 0.1891, 0.9688], ["O", "4a", 0.224, 0.0745, 0.8565], ["O", "4a", 0.2676, 0.4056, 0.6225], ["O", "4a", 0.2828, 0.4768, 0.024], ["O", "4a", 0.3304, 0.061, 0.7031], ["O", "4a", 0.3344, 0.2701, 0.2192], ["O", "4a", 0.3378, 0.322, 0.8766], ["O", "4a", 0.3387, 0.3685, 0.3884], ["O", "4a", 0.358, 0.1884, 0.7842], ["O", "4a", 0.3691, 0.0214, 0.4349], ["O", "4a", 0.3763, 0.1409, 0.2815], ["O", "4a", 0.4014, 0.4978, 0.8526], ["O", "4a", 0.4546, 0.2099, 0.133], ["O", "4a", 0.456, 0.1381, 0.6416], ["O", "4a", 0.4766, 0.4466, 0.6824]]}}, "notes_on_the_results": {"notes": ["Another state ties with parallel spins, which are shown by convention.", "The lowest orders that were compared lie within 1 meV per magnetic atom of each other, so in this method the crystal would order only below about 10 K, if at all, unless other pairs of spins couple more strongly.", "Through its 6 O, each Cr shares corners with 6 P. Through its 4 O, each P shares corners with 2 Cr and 2 P (P–O–P 138 to 148°).", "Another structure of this formula, a measured one (COD 2106239) in space group P2_1/c, lies 1 meV per atom below the crystal, which counts as a tie, and its volume is about 23% larger.", "The magnetic order is undecided, since the lowest states are too close to rank with confidence.", "The gap depends on the order: in r²SCAN+U and on the same k-points, another state, with opposed spins and no net moment, has a gap that is 0.13 eV wider.", "Occupations of the d shells' natural orbitals, out of 1 for each spin, with U = 1 eV on Cr: Cr1, majority 0.98, 0.97 × 2, 0.27, 0.26 and minority 0.22, 0.21, 0.09, 0.08, 0.07; Cr2, majority 0.98, 0.97 × 2, 0.27, 0.26 and minority 0.22, 0.21, 0.08 × 2, 0.07; Cr3, majority 0.98, 0.97 × 2, 0.27, 0.26 and minority 0.22, 0.21, 0.08 × 2, 0.07.", "The band gap is direct, at the zone-boundary point k = (0, 1, 0). Both edges of the gap belong to the majority spin. Here k is in the reciprocal axes of the conventional cell."]}, "run_times": {"relaxation_and_ground_state": ["The learned potential PET-OMat, first guess at the structure, which DFT may not use (78 atoms): 35 s on 4 vCPUs (AMD EPYC).", "r²SCAN+U single point, 35 runs: from 17 s (78 atoms, 12 k-points, light settings) to 2.9 min (156 atoms, 24 k-points, spin-polarised) on 16 vCPUs (AMD EPYC), summing to 27 min.", "r²SCAN+U relaxation (78 atoms, 12 k-points, spin-polarised, 6 steps): 67 s on 16 vCPUs (AMD EPYC).", "r²SCAN+U single point with band energies, 2 runs (78 atoms, 48 k-points, spin-polarised): 3.0 min (bands at 25 k-points) and 3.6 min (bands at 48 k-points) on 16 vCPUs (AMD EPYC).", "Together these used 9.3 vCPU-hours."]}}